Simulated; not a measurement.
{"formula": "ZrFe4Al", "space_group": "F-43m", "property": "electric field gradients and quadrupole couplings", "method": {"name": "r²SCAN", "program": "dft", "known_error": "In our tests on 74 crystals, none a known magnet or with a U, 83 quadrupole couplings lay typically 10% from the measured ones, but small ones can be far off, and in four salts with nearly degenerate d orbitals Fe's Mössbauer splittings were mostly 1.6 to 3 times too large."}, "notes": ["The gradients are for atoms at rest. Vzz is the tensor's principal value of largest size.", "The gradients are those of the magnetic state, whose order, uneven filling of the orbitals or slight distortion can give a site a gradient or an asymmetry that the structure's symmetry forbids. Where it makes a site's atoms differ, the largest is given.", "The remaining notes are on the crystal's structure and ground state.", "r²SCAN puts the magnetic metals Cr, Fe and Co too low in energy beside many of their compounds, so one that has been made can seem unstable, most of all where that element is among its competing phases.", "r²SCAN can give a metal moments that are too large, or that the real one lacks, and can choose the wrong order."], "structure": {"cell": {"a": 6.883}, "sites": [["Zr", "4a", 0, 0, 0], ["Fe", "16e", 0.6243, 0.6243, 0.6243], ["Al", "4c", 0.25, 0.25, 0.25]], "relaxed_in": "r²SCAN", "starting_structure": "a calculated one from the Materials Project"}, "values": {"sites": {"Zr": {"Vzz_1e21_V_per_m2": 0.0}, "Fe": {"Vzz_1e21_V_per_m2": -7.24, "asymmetry": 0.0, "Vzz_axis": "along ⟨111⟩"}, "Al": {"Vzz_1e21_V_per_m2": 0.0}}}, "ground_state": {"method": "r²SCAN", "program": "dft", "energy_above_hull_meV_per_atom": 38, "magnetic_order": "ferrimagnetic"}, "notes_on_the_results": {"notes": ["Among the atoms of Fe, Vzz lies along 4 different directions.", "By Löwdin's projections, Fe's d orbitals hold 6.81 electrons, and dxy + dx²−y² − (dxz + dyz)/2 − dz² is −0.11, with z along the axis of Vzz. These counts move charge from anions to cations, so they compare only between sites with like neighbours, and to about 0.03 electron. A positive imbalance makes Vzz more positive, but uneven p orbitals, which aren't counted, often outweigh it."]}, "run_times": {"this_property": ["r²SCAN single point with electric field gradients (6 atoms, 17×17×17 k-mesh, spin-polarised): 31 s on 16 vCPUs (AMD EPYC).", "r²SCAN single point with electric field gradients (6 atoms, 13×13×13 k-mesh, spin-polarised): 59 s on 4 vCPUs (AMD EPYC).", "r²SCAN single point (6 atoms, 10×10×10 k-mesh, spin-polarised): 32 s on 4 vCPUs (AMD EPYC).", "Together these used 14 vCPU-minutes."]}}